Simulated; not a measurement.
{"formula": "BaTe", "space_group": "P6_3/mmc", "property": "point defect", "of": {"defect": "O on Te's site"}, "method": {"name": "DD-RSH-CAM supercell at one k-point, with the atoms held where r²SCAN+rVV10 left them after a search in PBEsol, and corrected for its size", "program": "VASP 6.6.1, with our DFT code for the band gap and the permittivities, and pydefect 0.10.1 for the correction"}, "notes": ["Charges from +2 to −2 were calculated, in a supercell of 48 atoms whose images lie 9.6 Å apart. There, at one mean-value k-point, away from Γ, VASP relaxed 17 defect structures with PBEsol, and then, with r²SCAN+rVV10, the best at each charge that the defect held. A relaxation stops, often at its first step in the second functional, once it is predicted to gain under 4 meV more in the first or 8 meV in the second, and that gain is counted. One that runs out of steps may have up to 50 meV left. The size correction (after Kumagai and Oba) uses a static permittivity of 9.3 to 13.2 by axis.", "The exact exchange is cut off at 7.9 Å, the radius of a sphere of the supercell's volume, but the nearest images lie only 9.6 Å apart. A bond's or an ion's electrons spread over an Å or two, so they partly exchange with their own copies, which lowers the valence band, and can put a level in DD-RSH-CAM too high in the gap by perhaps 0.2 eV.", "An electron that might trap itself beside it wasn't sought.", "The remaining notes are on the crystal's structure and ground state.", "The gap in r²SCAN+rVV10 is typically 20 to 30% too narrow, by our tests."], "caution": "Some of these results are doubtful; see the notes after them.", "structure": {"cell": {"a": 4.803, "c": 8.586}, "sites": [["Ba", "2c", "1/3", "2/3", 0.25], ["Te", "2a", 0, 0, 0]], "relaxed_in": "r²SCAN+rVV10", "starting_structure": "a calculated one from the Alexandria database"}, "values": {"stable_charges": null, "transition_levels": null}, "ground_state": {"method": "r²SCAN+rVV10", "program": "our DFT code", "energy_above_hull_meV_per_atom": 79, "magnetic_order": "none"}, "notes_on_the_results": {"notes": ["VASP then ran DD-RSH-CAM on three of the defect's structures and on the perfect cell, with the atoms held. Those are the states that were stable in r²SCAN or might become so, and the hybrid hasn't tested any other charge. The valence-band top is the perfect cell's highest level, moved by r²SCAN's step from its k-point to the true top, and the gap of 2.4 eV is DD-RSH-CAM's by our DFT code. These values leave out spin–orbit coupling, which narrows the ground state's gap by 0.09 eV. DD-RSH-CAM's share of exact exchange falls from 100% at short range to 18% at long range, which is the inverse of the crystal's electronic permittivity, and is half way between at 0.4 Å.", "Its levels in DD-RSH-CAM aren't settled, since the exact exchange reaches too far for a supercell of this shape.", "Counting from the valence-band top, the study from r²SCAN+rVV10's energies, in HSE06's gap of 2.0 eV, has (+2/0) at 0.17 eV. That puts (+2/0) 1.84 eV below HSE06's conduction-band bottom.", "These further numbers aren't settled. By DD-RSH-CAM's own states, at +2, +1 and 0, (+2/0) lies 0.63 eV above the valence-band top.", "The remaining notes are on the crystal's structure and ground state.", "The crystal lies 79 meV per atom above another structure of this formula, a measured one (COD 9008602) in space group Fm-3m."], "on_the_method": {"known_error": "This sort of defect wasn't checked systematically, but donors' levels deeper than 0.1 eV were 0.4 eV from measured ones on average, and anion vacancies' 0.2 eV."}}, "run_times": {"this_property": ["Our DFT code, r²SCAN DFPT permittivity and Born charges with their ground state (4 atoms, 144 k-points, 405-point k-mesh for the density and further k-points of its own for the field's response): 76 s on 4 vCPUs (Intel Xeon).", "Our DFT code, RPA@r²SCAN dielectric matrix at one q-point with its ground state (4 atoms, 4 k-points, 716 empty bands, 150 eV screening cutoff): 8 s on 16 vCPUs (Intel Xeon).", "Our DFT code, DD-RSH-CAM single point (4 atoms, 75 k-points): 21 s on 16 vCPUs (Intel Xeon).", "Our DFT code, DD-RSH-CAM's screened stand-in single point with band energies (4 atoms, 75 k-points, bands at 1 k-point): 12 s on 16 vCPUs (AMD EPYC).", "Our DFT code, r²SCAN single point, 2 runs (4 atoms): 4 s (75 k-points) and 5 s (320 k-points) on 4 vCPUs (AMD EPYC).", "Our DFT code, r²SCAN single point with band energies, 3 runs (4 atoms): from 5 s (75 k-points, bands at 19 k-points) to 7 s (144 k-points, bands at 4 k-points) on 4 vCPUs, summing to 19 s.", "Our DFT code, HSE06 single point with band energies (4 atoms, 75 k-points, bands at 1 k-point): 20 s on 16 vCPUs (Intel Xeon).", "Our DFT code, r²SCAN DFPT Γ-point phonons, permittivity and Born charges with their ground state (4 atoms, 144 k-points, 405-point k-mesh for the density and further k-points of its own for the field's response): 99 s on 4 vCPUs (Intel Xeon).", "pydefect, finite-size charge corrections, 19 runs: 2 to 6 s each on 4 vCPUs, summing to 68 s.", "Its runs, timed or not, include those on the perfect crystal, and the semilocal search for the defect's structures."]}}